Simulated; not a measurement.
{"formula": "Ba2Ag8S7", "space_group": "Pmn2_1", "property": "band gap", "method": {"name": "HSE06, without phonons or spin–orbit coupling, but for the values that name the coupling", "program": "dft", "known_error": "In our tests on 80 compounds of Cu or Ag, HSE06 missed the measured gap by 0.35 eV on average, and was usually too narrow."}, "notes": ["HSE06's band edges were sought on its k-mesh, at points where the ground state's bands lie at or near their edges, and where its own levels pointed to a narrower gap. So a place that symmetry doesn't fix is usually taken from those bands, and is only rough.", "Coordinates of k are in the reciprocal axes of the conventional cell."], "values": {"band_gap_eV": 1.96, "gap_type": "indirect", "valence_top_at": "Γ", "conduction_bottom_at": "near k = (0.05, 0.5, 0.42)", "least_direct_gap_eV": 2.05, "least_direct_gap_at": "Γ", "band_gap_with_spin_orbit_eV": 1.93}, "structure": {"cell": {"a": 15.864, "b": 10.864, "c": 4.422}, "sites": [["Ag", "2a", 0, 0.08, 0], ["Ag", "2a", 0, 0.7053, 0.0966], ["Ag", "4b", 0.1065, 0.9837, 0.4936], ["Ag", "4b", 0.1454, 0.7017, 0.4845], ["Ag", "4b", 0.212, 0.8708, 0.9923], ["Ba", "4b", 0.1363, 0.3807, 0.9887], ["S", "2a", 0, 0.2996, 0.4828], ["S", "2a", 0, 0.4973, 0.4909], ["S", "2a", 0, 0.8066, 0.6046], ["S", "4b", 0.1539, 0.0814, 0.0031], ["S", "4b", 0.2209, 0.6464, 0.9913]], "relaxed_in": "r²SCAN", "starting_structure": "a calculated one from the Materials Project"}, "ground_state": {"method": "r²SCAN", "program": "dft", "energy_above_hull_meV_per_atom": 0, "band_gap_eV": 1.42, "magnetic_order": "none"}, "notes_on_the_results": {"notes": ["The gap with spin–orbit coupling is HSE06's, less the 0.03 eV that the coupling takes from the gap in r²SCAN on this structure."]}, "run_times": {"this_property": ["HSE06 single point with band energies (34 atoms, 12 k-points, bands at 6 k-points): 3.0 min on 32 vCPUs (Intel Xeon).", "r²SCAN+SOC single point with band energies (34 atoms, 16 k-points, with a search for the band edges over many further k-points): 5.7 min on 16 vCPUs (AMD EPYC).", "Together these used 3.1 vCPU-hours.", "Of these, the runs added for a study of the band edges with spin–orbit coupling (methods run: r²SCAN+SOC) used 91 vCPU-minutes.", "A calculation may also rest on runs that weren't added for it."]}}